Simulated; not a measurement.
{"material": "amorphous SiO₂/largely crystalline HfO₂ with an oxide layer of 50% W and 50% Zr", "family": "dipole layers between amorphous silica and largely crystalline hafnia", "design": {"dopant": "W", "codopant": "Zr", "share": 50}, "added_cations_1e14_per_cm2": {"W": 3.63, "Zr": 3.63}, "method": "Learned potentials made this structure. NEP89 quenched the two films, and PET-MAD relaxed them, and then, with every mass set to 25 u, melted the middle of the stack at 5000 K, held it at 3200 K for 4.5 ps, cooled it to 1400 K in 9 ps and then to 100 K, and relaxed it. r²SCAN at 500 eV (PAW, Γ point, dipole correction) then relaxed it for up to 12 steps, towards 0.12 eV/Å. Atoms tagged 0 stayed where the potentials put them, and those tagged 2 moved as one body. The undoped stacks' and crystalline oxides' values were calculated beforehand in the DFT code, with the same PAW files. A threshold shift is the vacuum step of a blank, which is the same stack with a layer of HfO₂, less this stack's.", "check_against_measurements": "This method missed its check: for six elements, differences between mean shifts were 0.32 V off, where 0.25 was allowed and predicting no change gives 0.44. That supports a large change's direction, and not its size. The other quantities are unchecked. No measured shift was compared for W. No measured shift was compared for Zr.", "limits": "There is no silicon channel, gate metal or fixed charge, and the layer was put at the interface by hand. The potentials have no explicit long-range electrostatics. PET-MAD's energies favour large dipoles more than r²SCAN's do, so it probably exaggerates differences between layers. The slab's free faces can set its gap. The melt's height is fixed by an assumed volume for each oxide, which the added thickness mostly repeats.", "note": "This is one small glass. Its step scatters from glass to glass by 0.6 to 1.2 V, depending on the layer, so only the mean of many is a prediction. A state's shares are as the DFT code divides it among the atoms, and another division would give other shares.", "zero_of_the_shifts": "The blank only adds HfO₂ to HfO₂, which should shift nothing, yet its vacuum step lies 0.26 ± 0.05 V from that of the stack with no layer, for an unknown cause. So the zero of these shifts is unsure by about that much, and those from the blank were mostly more negative than the measured ones. This layer's mean shift is negative from the blank and positive from the stack with no layer, so the calculation doesn't show which way it moves a threshold.", "threshold_shift_of_all_cells_V": {"mean": -0.053, "standard_error": 0.065, "cells": 128, "mean_from_the_stack_with_no_layer": 0.211}, "r2SCAN": {"vacuum_step_hafnia_less_silica_eV": -2.256, "slab_gap_eV": 2.914, "highest_filled_state_shares": {"O": 0.95, "Si": 0.01, "Hf": 0.02, "Zr": 0.01, "W": 0.0}, "lowest_empty_state_shares": {"O": 0.37, "Si": 0.0, "Hf": 0.05, "Zr": 0.0, "W": 0.58}, "threshold_shift_V": 0.611, "largest_force_left_eV_per_angstrom": 0.1, "dopants": {"W": {"effective_coordination_number": 4.77, "oxygen_bond_angstrom": 1.853, "share_of_its_oxygens_on_Si": 0.0, "share_of_its_oxygens_on_Hf": 0.58}, "Zr": {"effective_coordination_number": 4.84, "oxygen_bond_angstrom": 2.051, "share_of_its_oxygens_on_Si": 0.33, "share_of_its_oxygens_on_Hf": 0.33}}, "Si_O_Si_bridges": 45, "oxygens_on_one_Si": 6, "O_O_bonds": 0}, "structure_from_the_learned_potentials": {"cell_angstrom": [10.5, 10.5, 30.0], "elements": "O Si Si O O Si Si O O Si O O Si O O O O O Si O O O O O O O O O Si O O Si O O O Si Si O O O Si O O O Si O O Si O O Si Si Si O Si O O O O Si O O Si Si Si O Si Si O O O O O O Hf O Hf Hf O O O O Hf Hf O Hf O O O O O O Hf Hf O O Hf Hf O O Hf O O Hf Hf O O O O Hf Hf O O Hf O O Hf O O O O O Hf O O Hf O Hf O Hf O O O O Hf O O O Hf O O O O Hf O O O Zr W O Zr W O O O O O O O O Zr O Zr O O W O W O O O O", "tags": "0111010000010110100011110101010100000000111101111010001110010101110110011122112221212211122212112211221222211112112111221212121112222212112211211111111111111111111111111111", "positions_angstrom": [[0.079, 10.281, 7.726], [8.866, 2.641, 11.625], [6.811, 6.418, 10.118], [1.168, 3.828, 9.887], [1.404, 2.57, 7.522], [6.856, 3.432, 9.269], [5.028, 10.358, 7.09], [2.867, 2.865, 5.412], [10.083, 4.404, 7.746], [9.795, 4.608, 6.134], [2.537, 8.238, 8.494], [8.106, 2.774, 10.13], [1.362, 2.436, 5.901], [9.067, 9.131, 12.117], [5.265, 1.507, 12.266], [9.0, 10.304, 5.567], [6.286, 7.604, 9.089], [5.268, 10.115, 8.669], [1.043, 3.939, 8.322], [8.203, 4.44, 5.783], [8.724, 9.187, 9.38], [5.69, 6.3, 11.309], [1.904, 1.279, 10.25], [0.851, 9.236, 9.994], [4.459, 1.349, 6.787], [0.803, 0.032, 12.221], [0.972, 0.906, 5.51], [4.255, 8.302, 10.499], [0.024, 10.211, 6.089], [5.46, 2.232, 14.924], [4.045, 9.175, 6.557], [4.7, 2.916, 11.645], [6.815, 3.069, 7.566], [0.403, 8.743, 5.567], [2.076, 5.134, 7.927], [9.358, 0.05, 8.778], [3.682, 5.298, 8.149], [0.218, 3.483, 5.374], [10.279, 6.094, 5.684], [7.656, 1.917, 5.447], [4.159, 6.703, 10.919], [0.628, 5.508, 12.76], [8.131, 7.078, 10.808], [3.032, 3.041, 11.571], [0.621, 7.326, 6.307], [3.85, 5.629, 9.723], [4.978, 4.008, 12.827], [5.577, 8.927, 9.764], [6.668, 9.381, 10.927], [2.228, 7.192, 6.097], [10.465, 9.351, 12.949], [4.264, 2.882, 6.258], [7.805, 0.562, 6.312], [8.265, 0.832, 7.857], [0.805, 0.19, 10.63], [5.482, 3.117, 10.17], [7.048, 5.058, 9.302], [6.435, 10.212, 6.308], [4.238, 3.925, 7.515], [1.369, 6.712, 12.007], [4.31, 6.599, 7.396], [1.043, 6.791, 10.387], [3.308, 7.849, 7.106], [1.555, 2.714, 10.973], [1.117, 7.872, 9.173], [9.899, 0.835, 10.059], [7.058, 3.302, 5.995], [8.181, 8.711, 10.84], [3.013, 6.577, 12.058], [5.545, 3.432, 5.379], [0.199, 7.421, 7.892], [0.074, 2.611, 11.723], [7.053, 3.908, 20.485], [8.264, 5.711, 14.891], [4.263, 3.812, 23.1], [0.381, 3.814, 24.575], [5.886, 9.004, 20.479], [0.583, 5.589, 20.51], [5.678, 5.567, 22.618], [3.148, 5.562, 22.812], [2.822, 0.31, 24.623], [4.554, 3.666, 20.909], [6.926, 2.061, 24.201], [5.71, 5.689, 20.409], [8.4, 5.562, 22.813], [6.927, 9.06, 24.201], [7.16, 0.303, 20.747], [7.338, 1.965, 18.799], [7.585, 3.897, 17.1], [8.072, 7.31, 24.625], [5.632, 3.815, 24.573], [5.675, 2.064, 22.615], [8.42, 3.898, 19.036], [1.678, 9.059, 24.202], [9.78, 2.214, 19.021], [9.78, 3.834, 20.983], [1.677, 5.56, 24.203], [4.264, 7.312, 23.102], [4.515, 0.318, 20.896], [2.012, 3.92, 17.571], [1.677, 2.061, 24.201], [0.381, 0.314, 24.574], [5.471, 5.541, 15.485], [9.514, 3.812, 23.101], [9.513, 7.313, 23.101], [0.38, 7.316, 24.577], [0.426, 2.065, 22.617], [8.172, 1.457, 12.564], [7.531, 9.64, 14.895], [7.12, 5.838, 16.452], [3.564, 3.668, 18.914], [3.15, 9.061, 22.813], [10.06, 0.393, 20.897], [6.279, 2.251, 16.915], [8.072, 0.31, 24.623], [8.306, 7.632, 16.988], [8.501, 7.351, 19.218], [1.804, 4.047, 20.238], [2.822, 7.308, 24.625], [3.149, 2.063, 22.812], [9.712, 5.57, 18.984], [8.399, 9.062, 22.813], [0.622, 2.31, 20.486], [2.823, 3.811, 24.626], [9.7, 7.276, 21.0], [9.513, 0.312, 23.1], [9.838, 9.016, 19.098], [6.044, 2.083, 20.545], [7.342, 9.152, 18.831], [4.262, 0.312, 23.1], [5.63, 0.316, 24.573], [0.428, 5.566, 22.618], [8.399, 2.063, 22.811], [5.63, 7.315, 24.576], [0.648, 8.808, 20.559], [0.427, 9.065, 22.617], [1.685, 7.178, 20.272], [4.655, 9.302, 18.841], [6.928, 5.56, 24.202], [5.678, 9.065, 22.618], [7.086, 7.352, 20.646], [10.303, 2.874, 14.499], [8.073, 3.81, 24.625], [8.673, 0.33, 19.313], [4.815, 1.87, 18.923], [2.362, 1.791, 19.458], [10.21, 9.939, 14.42], [6.519, 0.964, 13.712], [7.511, 9.302, 16.635], [7.154, 5.827, 18.664], [9.641, 4.746, 13.87], [3.532, 0.3, 19.138], [8.532, 4.015, 12.424], [4.404, 5.413, 18.995], [5.886, 8.158, 16.578], [4.648, 3.41, 17.005], [3.172, 8.25, 16.121], [0.869, 8.025, 12.83], [2.167, 9.861, 19.802], [6.141, 0.144, 16.968], [9.632, 1.124, 15.309], [4.634, 7.383, 21.01], [4.524, 4.003, 14.772], [0.112, 4.904, 15.942], [4.804, 10.018, 14.725], [1.152, 3.485, 16.059], [3.405, 0.263, 17.281], [4.438, 9.372, 16.331], [2.505, 3.647, 14.872], [7.747, 1.742, 15.335], [8.833, 0.042, 17.142], [0.576, 1.811, 16.602]]}, "structure_after_r2SCAN": {"cell_angstrom": [10.5, 10.5, 30.0], "elements": "O Si Si O O Si Si O O Si O O Si O O O O O Si O O O O O O O O O Si O O Si O O O Si Si O O O Si O O O Si O O Si O O Si Si Si O Si O O O O Si O O Si Si Si O Si Si O O O O O O Hf O Hf Hf O O O O Hf Hf O Hf O O O O O O Hf Hf O O Hf Hf O O Hf O O Hf Hf O O O O Hf Hf O O Hf O O Hf O O O O O Hf O O Hf O Hf O Hf O O O O Hf O O O Hf O O O O Hf O O O Zr W O Zr W O O O O O O O O Zr O Zr O O W O W O O O O", "tags": "0111010000010110100011110101010100000000111101111010001110010101110110011122112221212211122212112211221222211112112111221212121112222212112211211111111111111111111111111111", "positions_angstrom": [[0.079, 10.281, 7.726], [8.963, 2.661, 11.527], [6.888, 6.422, 10.062], [1.23, 3.858, 9.876], [1.404, 2.57, 7.522], [6.908, 3.44, 9.207], [5.028, 10.358, 7.09], [2.867, 2.865, 5.412], [10.083, 4.404, 7.746], [9.795, 4.608, 6.134], [2.537, 8.238, 8.494], [8.132, 2.747, 10.078], [1.362, 2.436, 5.901], [9.19, 9.082, 12.043], [5.378, 1.522, 12.022], [9.0, 10.304, 5.567], [6.344, 7.613, 9.051], [5.268, 10.115, 8.669], [1.043, 3.939, 8.322], [8.203, 4.44, 5.783], [8.74, 9.174, 9.34], [5.783, 6.318, 11.261], [1.925, 1.264, 10.135], [0.842, 9.222, 9.982], [4.459, 1.349, 6.787], [0.884, 0.051, 12.171], [0.972, 0.906, 5.51], [4.31, 8.287, 10.476], [0.024, 10.211, 6.089], [5.503, 2.431, 14.612], [4.045, 9.175, 6.557], [4.755, 2.922, 11.448], [6.815, 3.069, 7.566], [0.403, 8.743, 5.567], [2.076, 5.134, 7.927], [9.358, 0.05, 8.778], [3.682, 5.298, 8.149], [0.218, 3.483, 5.374], [10.279, 6.094, 5.684], [7.656, 1.917, 5.447], [4.246, 6.689, 10.891], [0.69, 5.53, 12.656], [8.212, 7.061, 10.756], [3.095, 2.972, 11.489], [0.621, 7.326, 6.307], [3.901, 5.604, 9.72], [5.074, 4.074, 12.534], [5.628, 8.925, 9.745], [6.729, 9.361, 10.913], [2.228, 7.192, 6.097], [10.578, 9.326, 12.877], [4.264, 2.882, 6.258], [7.805, 0.562, 6.312], [8.265, 0.832, 7.857], [0.835, 0.19, 10.577], [5.492, 3.12, 9.986], [7.129, 5.058, 9.262], [6.435, 10.212, 6.308], [4.238, 3.925, 7.515], [1.486, 6.721, 11.948], [4.31, 6.599, 7.396], [1.129, 6.782, 10.352], [3.308, 7.849, 7.106], [1.619, 2.69, 10.89], [1.125, 7.87, 9.155], [9.907, 0.824, 10.056], [7.058, 3.302, 5.995], [8.243, 8.69, 10.808], [3.116, 6.541, 12.048], [5.545, 3.432, 5.379], [0.199, 7.421, 7.892], [0.145, 2.594, 11.617], [7.461, 4.268, 19.895], [8.287, 6.132, 14.524], [4.703, 4.191, 22.572], [0.821, 4.194, 24.047], [6.274, 9.346, 19.967], [0.93, 5.957, 19.972], [6.118, 5.946, 22.09], [3.589, 5.941, 22.284], [3.263, 0.69, 24.095], [4.969, 4.054, 20.381], [7.366, 2.44, 23.673], [6.078, 6.038, 19.866], [8.84, 5.942, 22.285], [7.367, 9.44, 23.673], [7.572, 0.689, 20.241], [7.683, 2.291, 18.253], [7.584, 4.282, 16.628], [8.512, 7.69, 24.096], [6.072, 4.194, 24.045], [6.116, 2.444, 22.087], [8.72, 4.27, 18.351], [2.118, 9.439, 23.674], [10.115, 2.613, 18.473], [10.184, 4.21, 20.489], [2.117, 5.94, 23.675], [4.704, 7.691, 22.574], [4.946, 0.694, 20.391], [2.153, 4.062, 17.191], [2.117, 2.44, 23.673], [0.822, 0.694, 24.046], [5.476, 5.858, 15.013], [9.955, 4.191, 22.573], [9.954, 7.693, 22.573], [0.821, 7.696, 24.049], [0.867, 2.445, 22.089], [8.417, 1.462, 12.543], [7.659, 9.863, 14.463], [7.081, 6.271, 16.014], [3.852, 4.054, 18.427], [3.59, 9.44, 22.285], [10.446, 0.786, 20.352], [6.42, 2.548, 16.498], [8.513, 0.69, 24.095], [8.593, 7.972, 16.528], [8.864, 7.697, 18.702], [2.182, 4.43, 19.767], [3.262, 7.688, 24.097], [3.589, 2.443, 22.284], [10.013, 5.921, 18.485], [8.839, 9.442, 22.285], [0.946, 2.698, 19.961], [3.263, 4.19, 24.098], [10.089, 7.643, 20.483], [9.953, 0.692, 22.572], [10.176, 9.387, 18.572], [6.457, 2.46, 20.015], [7.664, 9.502, 18.357], [4.702, 0.692, 22.572], [6.071, 0.695, 24.045], [0.868, 5.946, 22.09], [8.84, 2.442, 22.283], [6.071, 7.694, 24.048], [1.004, 9.158, 20.007], [0.868, 9.444, 22.089], [2.009, 7.539, 19.599], [4.964, 9.631, 18.347], [7.368, 5.94, 23.674], [6.118, 9.444, 22.09], [7.483, 7.711, 20.162], [10.427, 3.086, 14.13], [8.513, 4.19, 24.097], [9.036, 0.708, 18.789], [5.167, 2.232, 18.421], [2.721, 2.146, 19.013], [10.297, 9.913, 14.331], [6.542, 1.069, 13.535], [7.761, 9.6, 16.22], [7.448, 6.229, 18.168], [9.612, 4.939, 13.678], [3.876, 0.68, 18.72], [8.571, 4.056, 12.268], [4.754, 5.775, 18.45], [6.139, 8.361, 16.235], [4.751, 3.74, 16.552], [3.364, 8.438, 15.948], [1.032, 8.038, 12.778], [2.597, 10.234, 19.515], [6.364, 0.402, 16.537], [9.709, 1.311, 14.715], [5.024, 7.747, 20.473], [4.542, 4.252, 14.436], [-0.036, 4.878, 15.816], [4.938, 10.155, 14.441], [1.213, 3.595, 15.732], [3.617, 0.556, 16.89], [4.632, 9.557, 16.083], [2.518, 3.919, 14.516], [7.866, 2.027, 15.032], [9.066, 0.34, 16.649], [0.773, 1.856, 16.064]]}, "run_times": ["melt and quench of 2 cells with the learned potential PET-MAD, 64 runs (172 atoms): 2,809 to 6,011 s each on 4 vCPUs (AMD EPYC, Intel Xeon).", "r²SCAN relaxation, 128 runs (172 atoms): 131 to 934 s each on 16 vCPUs (AMD EPYC, Intel Xeon).", "HSE06 single point, 4 runs (172 atoms): 763 to 1,164 s each on 16 vCPUs (Intel Xeon)."]}